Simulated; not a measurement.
{"formula": "Na2MgPb", "space_group": "P6_3/mmc", "property": "Raman spectrum", "method": {"name": "harmonic modes at Γ, from force constants by perturbation theory in r²SCAN", "program": "The DFT code, with our own scripts for the modes and their symmetries", "known_error": "In our tests on 8 metals, half of 23 measured Raman lines were met within 2.1%, but three were 13 to 15% off."}, "notes": ["The lines' areas aren't calculated.", "The k-points can move a metal's low modes far: in our tests a denser mesh raised one by half in one metal, and made a large imaginary one real in another.", "The vibrations are calculated without spin–orbit coupling, which can shift them with such heavy atoms."], "caution": "Some of these results are doubtful; see the notes after them.", "structure": {"cell": {"a": 5.094, "c": 10.13}, "sites": [["Na", "4f", "1/3", "2/3", 0.5803], ["Mg", "2b", 0, 0, 0.25], ["Pb", "2c", "1/3", "2/3", 0.25]], "relaxed_in": "r²SCAN", "starting_structure": "a measured one from the Crystallography Open Database"}, "values": {"lines_allowed_by_symmetry": 5, "strongest_line_cm-1": null, "strongest_line_percent_of_area": null, "strongest_line_efficiency_1e-9_per_cm_per_sr": null, "total_efficiency_1e-9_per_cm_per_sr": null, "lines": [{"frequency_cm-1": 38, "symmetry": "E2g", "kinetic_energy_and_motion": "Pb 88%"}, {"frequency_cm-1": 145, "symmetry": "E2g", "kinetic_energy_and_motion": "Na 89%"}, {"frequency_cm-1": 147, "symmetry": "E1g", "kinetic_energy_and_motion": "Na 100%"}, {"frequency_cm-1": 168, "symmetry": "A1g", "kinetic_energy_and_motion": "Na 100%"}, {"frequency_cm-1": 225, "symmetry": "E2g", "kinetic_energy_and_motion": "Mg 88%"}], "optical_modes_by_where_symmetry_allows_them": {"Raman": "A1g + E1g + 3E2g", "infrared": "2A2u + 2E1u", "neither Raman nor infrared": "3B1g + B2u + E2u"}}, "ground_state": {"method": "r²SCAN", "program": "dft", "energy_above_hull_meV_per_atom": 0, "magnetic_order": "none"}, "notes_on_the_results": {"notes": ["In r²SCAN the crystal has no gap, so any laser would be in resonance.", "A separate calculation of its harmonic spectrum, by frozen waves, found no imaginary mode at its own wavevectors.", "The remaining notes are on the crystal's structure and ground state.", "An estimate puts this formula's other structure higher. It rests on a stored DFT result in the DFT code's r²SCAN+rVV10, shifted by a fit to the scale of the DFT code's r²SCAN. Only the shift depends on a structure that a learned potential relaxed.", "The ground state's bands, in r²SCAN, touch or overlap only slightly, and that functional can close a real gap."]}, "run_times": {"this_property": ["r²SCAN DFPT Γ-point phonons with their ground state (8 atoms, 500 k-points): 6.3 min on 16 vCPUs (Intel Xeon)."]}}